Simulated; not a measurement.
{"formula": "W3NiB3", "space_group": "Cmcm", "property": "Seebeck coefficient against doping and temperature", "of": {"carriers": "holes"}, "method": {"name": "Boltzmann equation at a constant relaxation time, on r²SCAN's bands with spin–orbit coupling", "program": "The DFT code and BoltzTraP2 26.3.1", "known_error": "In our tests on six undoped semimetals at 300 K, it had the wrong sign in four, and missed the measured coefficients by 9 to 177 μV/K. In later tests with the DFT code on ScAs and WSi₂, whose bands overlap by over 1 eV, it had the right signs, and missed their small coefficients by up to 7 μV/K. Our only test on a doped crystal whose bands overlap by over 0.1 eV in r²SCAN was Cu₃SbSe₄, which is really a semiconductor, and there it missed measured coefficients by up to 340 μV/K."}, "notes": ["Each mass is that of one parabolic band with as many holes and the same conductivity or Seebeck coefficient. Those are of the holes alone, and count the undoped crystal's own among them. The Seebeck mass is null where no such band was found.", "The values without an axis are for grains of all orientations side by side.", "While one sign of carrier conducts, the coefficient depends on how the relaxation time changes with energy, and not on its length. The second set of values has scattering in proportion to the density of states, which in doped crystals missed measurements by more, nearly always falling short, and sometimes had the wrong sign. Among undoped semimetals it had the measured sign in CoSi, NbP, NbAs, TaAs and ScAs, but on r²SCAN's bands not in Fe₂VAl.", "Doping only moves the Fermi level in the static crystal's bands, which is crude at 10²¹ per cm³. Phonon drag and polarons are left out, and whether the crystal can be so doped or so heated isn't calculated."], "caution": "Some of these results are doubtful; see the notes after them.", "values": {"seebeck_coefficient_microvolt_per_K": null}, "structure": {"cell": {"a": 3.19, "b": 8.398, "c": 10.731}, "sites": [["W", "4c", 0, 0.0019, 0.25], ["W", "8f", 0, 0.2881, 0.1082], ["Ni", "4a", 0, 0, 0], ["B", "4c", 0, 0.7086, 0.25], ["B", "8f", 0, 0.4122, 0.6038]], "relaxed_in": "r²SCAN", "starting_structure": "a calculated one from the Materials Project"}, "ground_state": {"method": "r²SCAN", "program": "dft", "energy_above_hull_meV_per_atom": 0, "magnetic_order": "none"}, "notes_on_the_results": {"notes": ["The interpolation misses further points by about 21 meV, which is more than our check allows. So the figures are only a guide, and aren't counted as this crystal's values.", "The undoped crystal's own electrons and holes change the coefficient by 10 μV/K or more up to 10²¹ per cm³ at 300 K, up to 10²¹ at 600 K and up to 10²¹ at 900 K, and the second set's often at heavier doping and lower temperature too. Those values, of which some even have their sign reversed, hang on the overlap, and on giving electrons and holes the same relaxation time. r²SCAN can close a real gap.", "The bands have an overlap of 1.31 eV, against an overlap of 1.34 eV without spin–orbit coupling. A narrow gap or an overlap can change much with the method, and these results with it.", "Within 0.3 eV of their top, the valence bands have maxima at the zone-boundary point k = (0.5, 0.5, 0.5) (2 valleys). Here k is in the reciprocal axes of the conventional cell. Valleys with a barrier of under 15 meV between them count as one.", "BoltzTraP2 interpolated the bands from 827 k-points that symmetry leaves distinct, and misses further points in and around the overlap by about 21 meV.", "If the real crystal has a gap, even HSE06 may leave it too narrow or closed, since the structure was relaxed without one, which can move the bonds that set it.", "The undoped values hang on the overlap, and the coefficient above all on the assumption that electrons and holes have the same relaxation time.", "No doping that was calculated gives the coefficient the carriers' own sign, so they have no power factor."]}, "run_times": {"this_property": ["r²SCAN+SOC single point with band energies, 7 runs (14 atoms, 450 k-points): from 35 s (bands at 60 k-points) to 54 s (bands at 140 k-points) on 16 vCPUs (AMD EPYC), summing to 5.3 min.", "BoltzTraP2, band interpolation and Boltzmann transport (14 atoms, 16 bands, 827 irreducible k-points): 41 s on 4 vCPUs (Intel Xeon).", "BoltzTraP2, band interpolation and search for valleys (14 atoms, 16 bands, 827 irreducible k-points): 30 s on 4 vCPUs (Intel Xeon).", "Together these used 90 vCPU-minutes."]}}